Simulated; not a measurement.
{"formula": "CeAg2ZnF8", "space_group": "P-1", "property": "band gap", "method": {"name": "HSE06, without phonons or spin–orbit coupling, but for the values that name the coupling", "program": "dft", "known_error": "In our three tests on gaps that end in an empty f level, HSE06 without spin–orbit coupling lay 0 to 1.1 eV above the measured optical gap."}, "notes": ["HSE06's band edges were sought on its k-mesh, at points where the ground state's bands lie at or near their edges, and where its own levels pointed to a narrower gap. So a place that symmetry doesn't fix is usually taken from those bands, and is only rough.", "The change that spin–orbit coupling makes to the gap is from HSE06 made self-consistent with it.", "Coordinates of k are in the reciprocal axes of the conventional cell."], "values": {"band_gap_eV": 1.9, "gap_type": "direct", "valence_top_at": "near k = (0.49, 0.12, −0.3)", "conduction_bottom_at": "near k = (0.49, 0.12, −0.3)", "least_direct_gap_eV": 1.9, "band_gap_with_spin_orbit_eV": 1.74, "valence_top_with_spin_orbit_at": "zone-boundary point k = (0.5, 0, 0)", "conduction_bottom_with_spin_orbit_at": "zone-boundary point k = (0.5, 0, 0)", "least_direct_gap_with_spin_orbit_eV": 1.74}, "structure": {"cell": {"a": 3.831, "b": 5.589, "c": 8.043, "alpha": 85.75, "beta": 89.2, "gamma": 88.43}, "sites": [["Ag", "2i", 0.4894, 0.4632, 0.2868], ["Ce", "1a", 0, 0, 0], ["Zn", "1b", 0, 0, 0.5], ["F", "2i", 0.0043, 0.1396, 0.2672], ["F", "2i", 0.0125, 0.3145, 0.824], ["F", "2i", 0.4056, 0.7886, 0.4619], ["F", "2i", 0.4979, 0.2125, 0.0461]], "relaxed_in": "r²SCAN", "starting_structure": "a calculated one from the Alexandria database"}, "ground_state": {"method": "r²SCAN", "program": "dft", "energy_above_hull_meV_per_atom": 70, "band_gap_eV": 0.62, "magnetic_order": "none"}, "notes_on_the_results": {"notes": ["The conduction bands are as low at the zone-boundary point k = (0.5, 0.5, 0), to within 0.01 eV."]}, "run_times": {"this_property": ["HSE06 single point with band energies, 2 runs (12 atoms, bands at 7 k-points): 80 s (36 k-points) and 5.6 min (96 k-points) on 16 vCPUs (Intel Xeon).", "r²SCAN+SOC single point with band energies (12 atoms, 80 k-points, with a search for the band edges over many further k-points): 26 s on 16 vCPUs (Intel Xeon).", "HSE06+SOC single point with band energies (12 atoms, 36 k-points, bands at 2 k-points): 9.8 min on 16 vCPUs (Intel Xeon).", "Together these used 4.6 vCPU-hours."]}}